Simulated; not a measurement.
{"material": "amorphous Al₅₅Hf₄₀Sr₅ oxide", "nominal_atomic_percent": {"Al": 20.56, "Hf": 14.95, "O": 62.62, "Sr": 1.87}, "how_its_cells_were_made": "The learned potential PET-MAD-S 1.6 cooled 6 melts of about 100 atoms (starting temperature 3900 to 4500 K) at 86 to 98 K/ps, with its pressure corrected to DFT's, to 45% of their starting temperature, and then to 300 K in a few ps. VASP, in r²SCAN+rVV10 without spin, then relaxed each glass's atoms and volume at 0 K. Springs kept the hot anions from pairing. So fast a quench leaves more disorder than a real glass has, and the composition may really crystallise or unmix.", "cell": "Number 6 of 6. One cell's values scatter about the glass's.", "atoms_in_the_cell": {"Al": 22, "Hf": 15, "O": 64, "Sr": 1}, "structure": {"method": "A learned potential's quench, last relaxed in r²SCAN+rVV10 by our DFT code.", "cubic_cell_side_angstrom": 10.647, "positions_angstrom": {"Al": [[7.6, 6.91, 2.75], [0.6, 1.92, 0.26], [0.53, 5.91, 7.32], [6.93, 10.38, 8.13], [4.7, 3.5, 4.22], [3.99, 3.79, 0.69], [5.17, 4.56, 7.25], [2.42, 3.32, 8.38], [4.02, 9.93, 7.59], [3.28, 7.6, 9.49], [1.31, 8.82, 7.47], [5.0, 1.99, 9.13], [8.26, 7.68, 5.37], [5.16, 6.61, 1.84], [5.12, 1.5, 1.9], [2.82, 1.47, 5.62], [8.28, 1.86, 9.29], [1.33, 5.02, 10.21], [9.71, 8.83, 2.37], [3.26, 10.61, 10.52], [1.13, 10.56, 2.17], [10.38, 9.94, 5.24]], "Hf": [[6.44, 10.02, 4.52], [6.56, 9.79, 0.93], [1.71, 2.89, 2.86], [9.87, 5.05, 1.65], [8.31, 1.52, 6.17], [9.57, 4.69, 5.17], [6.2, 7.18, 8.4], [2.84, 8.92, 4.5], [0.15, 1.33, 7.99], [5.16, 6.7, 5.27], [1.81, 5.92, 3.89], [1.97, 7.8, 1.45], [6.91, 3.66, 1.27], [8.77, 1.2, 2.42], [8.52, 4.94, 8.85]], "O": [[3.45, 2.49, 1.85], [1.24, 9.2, 5.76], [5.99, 6.31, 3.45], [5.59, 9.19, 7.85], [0.4, 7.47, 7.99], [7.89, 3.44, 10.12], [6.58, 1.43, 8.74], [0.82, 3.58, 0.97], [8.66, 0.32, 8.05], [8.49, 9.91, 1.62], [10.22, 0.92, 5.97], [4.26, 3.24, 8.04], [6.69, 0.26, 6.33], [4.91, 7.12, 9.86], [4.91, 8.73, 4.78], [10.37, 10.05, 3.48], [7.65, 8.49, 3.87], [0.74, 10.17, 8.39], [8.79, 3.22, 2.15], [0.15, 1.45, 2.07], [6.64, 4.93, 8.12], [8.27, 3.28, 5.33], [5.75, 2.96, 2.86], [3.37, 10.47, 6.06], [2.0, 6.69, 10.27], [5.65, 0.09, 2.93], [2.9, 4.13, 10.09], [5.29, 4.6, 5.48], [1.87, 0.68, 0.62], [4.64, 6.26, 7.29], [9.75, 1.31, 10.15], [1.29, 2.31, 9.31], [4.81, 0.21, 0.64], [1.88, 2.23, 6.95], [0.38, 9.14, 1.2], [0.22, 4.29, 3.56], [1.11, 5.93, 1.86], [7.18, 9.54, 9.74], [1.28, 7.8, 3.52], [3.15, 6.94, 5.06], [5.17, 4.99, 1.16], [4.32, 2.12, 5.12], [3.01, 8.91, 10.64], [2.6, 9.74, 2.7], [10.12, 5.26, 10.28], [1.41, 4.8, 8.31], [6.41, 7.88, 1.53], [3.86, 0.57, 8.89], [2.98, 8.54, 7.98], [9.23, 8.91, 6.0], [8.6, 6.19, 4.43], [9.11, 2.74, 7.89], [9.31, 7.17, 2.13], [8.04, 6.85, 9.15], [7.79, 5.42, 1.65], [9.5, 5.31, 7.12], [3.06, 4.26, 3.71], [5.23, 2.71, 0.07], [1.81, 1.44, 4.15], [6.84, 7.32, 6.31], [8.07, 0.78, 4.22], [3.57, 7.06, 2.36], [7.11, 1.38, 1.25], [0.82, 5.62, 5.62]], "Sr": [[9.59, 8.86, 9.62]]}}, "density": {"method": "The volume that VASP's r²SCAN+rVV10 gave after the learned potential's quench.", "known_error": "It was 4% from the measured density (root mean square) in 45 oxide glasses and dense films.", "g_per_cm3": 6.03}, "thermal_conductivity": {"method": "Calculated by the harmonic theory of Allen and Feldman, in r²SCAN+rVV10 without spin, by our plane-wave PAW DFT code. That relaxed the cell's atoms again at its volume, to 0.003 eV/Å, and found its force constants by perturbation theory, at 500 eV and Γ. They were interpolated to 4×4×4 wavevectors, with the long-ranged forces of the Born charges. A mode's diffusivity sums its couplings to the others by the heat flux, and we gave that sum's delta function a Gaussian's standard deviation of 1.3 meV, which is four spacings of the lower half of the modes. The modes have Bose–Einstein statistics, and the structure is frozen at every temperature. Anharmonicity, the long free paths of sound waves, any electrons' heat and a film's interfaces are left out.", "known_error": "It usually reads low, and it failed its check on films. For about 55 bulk oxide glasses at room temperature, it gave a median 0.8 of the measured value, and 0.65 to 1.1 for eight in ten. About a quarter of those were measured as diffusivities, which we multiplied by our own heat capacities. For 19 oxide and nitride films the median was 0.8 too, but that range was 0.5 to 1.6, and it predicted the changes between one laboratory's films no better than assuming none. In–Zn and In–Ga–Zn oxides read 0.45 to 0.75, and no oxide of Hf or Zr could be checked. Other temperatures are nearly unchecked, and the cold values can be much lower still, as Si₃N₄'s was at 100 K.", "at_300_k_w_per_m_k": 0.919, "along_x_y_and_z_at_300_k_w_per_m_k": [0.926, 0.939, 0.893], "by_temperature_w_per_m_k": {"100 K": 0.388, "150 K": 0.575, "200 K": 0.723, "250 K": 0.836, "300 K": 0.919, "400 K": 1.03, "500 K": 1.09, "600 K": 1.13}}, "dielectric_response": {"method": "Perturbation theory in r²SCAN+rVV10 by our DFT code, on a shifted 2×2×2 mesh, with the ions' part from the harmonic modes at Γ. One soft mode can dominate that part in a cell.", "known_error": "These weren't themselves checked against measurements. In 356 oxide cells both constants were a median 2% above those of a method in VASP, whose static constant erred by about 25% against measured oxides. That one was 1.6 to 1.8 times too high for five of nine films with much La or Zr, and only 0.4 to 0.6 of the four highest measured constants, those of Nb₂O₅, SrTa₂O₆, LaLuO₃ and a bismuth borate.", "electronic_dielectric_constant": 3.43, "static_dielectric_constant": 12.2, "mean_born_charges_e": {"Al": 2.89, "Hf": 4.57, "O": -2.1, "Sr": 2.62}}, "run_times": ["r²SCAN+rVV10 relaxation, perturbation theory with a field and Allen–Feldman sums in our DFT code (102 atoms): 609 s on 16 vCPUs (AMD EPYC)."]}